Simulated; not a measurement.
{"formula": "SrVHO2", "space_group": "P4/mmm", "property": "magnetic ground state among collinear orders", "method": {"name": "r²SCAN", "program": "dft", "known_error": "On insulators without a U in our tests, it told rightly whether a magnet has a net moment or is an antiferromagnet in 124 of 135, missed measured ordered moments by 0.4 μB on average, and gave an order to 9 of 22 that really have none. Its competing phases and elements may have used one too. Put on one zero, their energies agreed within 0.13 meV per atom in nine of ten, but about one magnetic run in fifty ended in another state."}, "notes": ["The moments are spins alone, and a site's is that within a sphere whose radius is about 0.4 of its atom's shortest bond."], "caution": "Some of these results are doubtful; see the notes after them.", "structure": {"cell": {"a": 3.929, "c": 3.661}, "sites": [["Sr", "1a", 0, 0, 0], ["V", "1d", 0.5, 0.5, 0.5], ["O", "2e", 0, 0.5, 0.5], ["H", "1c", 0.5, 0.5, 0]], "relaxed_in": "r²SCAN", "starting_structure": "a calculated one from the Open Quantum Materials Database"}, "values": {"magnetic_order": "antiferromagnetic", "kind_of_order_is_decided_in_this_method": true, "net_moment_μB_per_formula_unit": 0.0, "site_moments_μB": {"V": [1.26, -1.26]}, "list_of_orders": [{"order": "the ground state's order (spins opposed in all of the V–V pairs at 3.65 Å and all at 3.95 Å)", "energy_meV_per_magnetic_atom": -150}, {"order": "spins opposed in none of the V–V pairs at 3.65 Å and all at 3.95 Å", "energy_meV_per_magnetic_atom": -134}, {"order": "spins opposed in all of the V–V pairs at 3.65 Å and half at 3.95 Å", "energy_meV_per_magnetic_atom": -70}, {"order": "spins opposed in none of the V–V pairs at 3.65 Å and half at 3.95 Å", "energy_meV_per_magnetic_atom": -56}, {"order": "parallel spins", "energy_meV_per_magnetic_atom": 0}]}, "ground_state": {"method": "r²SCAN", "program": "dft", "energy_above_hull_meV_per_atom": 0}, "notes_on_the_results": {"notes": ["By their coarse meshes of k-points, the list's energies can be several meV off.", "Spins are opposed in all of the V–V pairs at 3.66 Å and in all at 3.93 Å. The spins form alternating (111) layers, 2.2 Å apart. The pairs that O bridges at over 140° are V–O–V at 3.93 Å (180°), all opposed.", "This is the lowest state found from 11 collinear starts. The list's distances and energies, per V, are from rougher runs with fewer k-points, on the structure relaxed from parallel spins. With the two compared states relaxed and with the full k-points, this state lies 151 meV per V below parallel spins. The list leaves out further states, from −8.1 up. In the list, the states at −70, −56 and 0 are metals.", "Without a U, the gap in r²SCAN of a compound with moments on an open d shell can be several times too narrow."]}}